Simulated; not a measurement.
{"material": "amorphous C₅₆Si₂₆H₁₈ at 2.434 g/cm³", "nominal_atomic_percent": {"C": 56.0, "H": 18.0, "Si": 26.0}, "how_its_cells_were_made": "Learned potentials (NEPs) cooled 6 melts of about 112 atoms (starting temperature 3900 to 4000 K) at 8.5 to 35 K/ps, at the stated density. Of several coolings of each, the amorphous one of lowest energy was annealed by the learned potential PET-MAD. The amorphous ones were 4 from NEP89 and 2 from the NEP fitted to PBEsol. VASP, in r²SCAN+rVV10 without spin, then relaxed each glass's atoms at 0 K. Springs hindered gas molecules from forming while it was hot. The density is an input. So fast a quench leaves far more dangling bonds than a real film has, and the composition may really crystallise or unmix.", "cell": "Number 6 of 6. One cell's values scatter about the glass's.", "atoms_in_the_cell": {"C": 63, "H": 20, "Si": 29}, "structure": {"method": "A learned potential's quench, last relaxed in r²SCAN+rVV10 by our DFT code.", "cubic_cell_side_angstrom": 10.278, "positions_angstrom": {"C": [[3.61, 9.67, 9.86], [0.89, 9.19, 7.98], [5.15, 5.84, 9.77], [7.83, 5.39, 8.48], [7.07, 8.44, 9.01], [0.89, 9.48, 9.31], [1.94, 5.66, 9.81], [3.39, 6.1, 6.46], [4.48, 1.63, 0.03], [5.46, 0.54, 6.74], [0.19, 6.62, 3.71], [2.17, 7.94, 2.92], [7.74, 0.59, 3.65], [2.82, 4.6, 9.33], [10.05, 3.11, 2.93], [10.1, 2.16, 5.87], [2.04, 1.34, 3.81], [0.67, 6.82, 1.32], [3.01, 3.86, 2.23], [4.13, 6.8, 0.16], [2.68, 1.08, 5.25], [4.49, 8.81, 4.67], [4.3, 4.5, 9.46], [3.31, 2.99, 7.67], [0.87, 5.69, 8.62], [4.75, 5.76, 3.87], [6.07, 6.96, 6.72], [4.83, 3.26, 5.18], [7.41, 8.1, 4.98], [5.8, 3.65, 1.82], [1.96, 4.03, 4.94], [3.95, 6.07, 1.55], [1.49, 5.53, 1.05], [1.62, 7.95, 1.67], [3.68, 0.58, 0.39], [3.45, 9.07, 7.28], [4.66, 3.76, 8.13], [3.98, 9.82, 8.46], [7.35, 2.78, 7.12], [1.08, 4.43, 7.83], [2.68, 5.29, 1.89], [9.08, 4.58, 5.5], [7.33, 6.82, 4.15], [8.62, 8.2, 8.92], [2.28, 3.88, 8.28], [6.59, 8.6, 0.15], [6.87, 8.06, 6.22], [0.09, 9.5, 4.71], [6.26, 5.74, 4.58], [1.98, 8.5, 7.2], [4.76, 6.71, 2.69], [4.94, 0.57, 8.18], [2.81, 6.94, 9.64], [7.47, 4.32, 9.61], [1.58, 7.1, 4.06], [6.27, 5.6, 6.07], [8.39, 10.24, 6.69], [10.05, 6.57, 2.44], [7.4, 1.96, 4.28], [5.35, 1.49, 9.19], [9.59, 1.71, 8.93], [7.35, 8.24, 1.22], [9.75, 7.23, 6.49]], "H": [[9.73, 4.02, 2.42], [5.57, 8.93, 4.58], [8.4, 0.7, 2.78], [6.71, 4.82, 4.16], [3.09, 0.63, 1.3], [8.34, 3.75, 9.95], [9.87, 2.27, 2.24], [6.85, 2.52, 3.52], [9.11, 8.7, 9.75], [0.35, 9.38, 3.65], [9.03, 6.26, 2.21], [0.81, 4.66, 1.09], [2.17, 0.55, 3.07], [8.42, 8.12, 1.06], [3.21, 1.98, 8.1], [4.6, 5.23, 1.38], [6.83, 0.12, 3.24], [9.46, 2.7, 9.36], [0.09, 7.04, 0.42], [6.48, 2.8, 1.75]], "Si": [[2.32, 6.76, 7.84], [4.69, 3.97, 3.37], [9.4, 6.49, 8.31], [9.11, 6.32, 4.95], [4.75, 4.71, 6.52], [4.38, 7.66, 6.22], [3.97, 8.39, 2.96], [1.66, 3.09, 3.3], [4.25, 3.3, 0.78], [6.35, 2.97, 8.63], [9.03, 2.94, 4.51], [9.42, 8.91, 7.4], [6.39, 6.66, 8.54], [4.77, 8.57, 0.63], [8.49, 9.67, 4.89], [3.14, 2.78, 5.76], [3.95, 10.16, 5.8], [6.82, 9.54, 7.3], [2.13, 8.57, 10.27], [7.72, 4.57, 6.77], [6.53, 5.09, 0.79], [0.95, 8.08, 5.61], [0.47, 3.91, 6.13], [0.14, 0.74, 10.16], [2.81, 5.72, 4.71], [6.72, 6.93, 2.35], [0.86, 0.85, 5.14], [6.24, 2.08, 5.81], [8.91, 1.65, 7.24]]}}, "density": {"method": "It's an input.", "g_per_cm3": 2.43}, "pressure": {"method": "The static pressure at that density, in r²SCAN+rVV10 by our DFT code.", "known_error": "It was within 1.5 GPa of VASP's in 19 films. It depends on the quench, and isn't a prediction of a deposited film's stress.", "gpa": 0.8}, "thermal_conductivity": {"method": "Calculated by the harmonic theory of Allen and Feldman, in r²SCAN+rVV10 without spin, by our plane-wave PAW DFT code. That relaxed the cell's atoms again at its volume, to 0.003 eV/Å, and found its force constants by perturbation theory, at 500 eV and the k-point (¼, ¼, ¼). They were interpolated to 4×4×4 wavevectors. The long-ranged forces of the Born charges are left out in this cell, where the filled and empty levels at that k-point, which may be a defect's, lie within 0.5 eV, and the levels there are smeared by 0.05 eV. A mode's diffusivity sums its couplings to the others by the heat flux, and we gave that sum's delta function a Gaussian's standard deviation of 2.1 meV, which is four spacings of the lower half of the modes. The modes have Bose–Einstein statistics, and the structure is frozen at every temperature. Anharmonicity, the long free paths of sound waves, any electrons' heat and a film's interfaces are left out.", "known_error": "It failed its check, and can read far too low. For 17 films of silicon nitride, silicon and carbon at room temperature, it gave a median 0.7 of the measured value, and 0.4 to 1.0 for eight in ten. It told them apart no better than one constant does. Hydrogenated silicon came out at a third of the measured value, and a bulk diamond-like carbon at under a tenth. Three carbon films read 0.8 to 1.5 at room temperature, and 0.4 to 0.9 at 100 K.", "cautions": ["Some of these results are doubtful; see the notes after them."], "at_300_k_w_per_m_k": 0.972, "along_x_y_and_z_at_300_k_w_per_m_k": [0.955, 0.965, 0.996], "by_temperature_w_per_m_k": {"100 K": 0.377, "150 K": 0.602, "200 K": 0.769, "250 K": 0.887, "300 K": 0.972, "400 K": 1.08, "500 K": 1.14, "600 K": 1.18}, "notes_on_the_results": {"cautions": ["In this cell, halving or doubling the Gaussian changes the value at 100 K by 18%."]}}, "run_times": ["r²SCAN+rVV10 relaxation, perturbation theory and Allen–Feldman sums in our DFT code (112 atoms): 512 s on 16 vCPUs (AMD EPYC)."]}